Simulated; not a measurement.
{"material": "amorphous ZrO₂ on 3C-SiC", "family": "amorphous insulators on silicon, germanium and other cubic channels", "design": {"channel": "3C-SiC", "host": "Zr", "guest": "Zr", "share": 0.1, "nitrogen": 0}, "what": "one periodic stack of partly crystallised ZrO₂ and 3C-SiC(001), with two interfaces", "formula": "Zr26C60O72Si70", "method": "A stack is periodic, with two abrupt interfaces on 3C-SiC(001), and has no native oxide, interlayer, hydrogen or fixed charge. Both of the channel's faces end in Si. The insulator has just enough extra anions to take the electrons of the faces' cut bonds. The insulator was melted and quenched between the faces by the learned potential PET-MAD, with every mass set to 25 u, under restraints that keep the channel whole, its back bonds free of anions, the anions apart and the film unpolarised. Then r²SCAN relaxed it for up to about eight steps at one k-point, with the channel's inner planes held, and lined up the two sides by the potentials at their atoms. The insulator's edges are medians over 6 cells of the glass alone, which PET-MAD quenched and r²SCAN relaxed. They are from PBE0 with 1/ε∞ of exact exchange, in one snapshot of PET-MAD's zero-point and 300 K vibrations. The channel's edges are HSE06's at r²SCAN's lattice, with the valence edge raised as spin–orbit coupling raises r²SCAN's. The code is our DFT code, but for the channel's lattice and spin–orbit shift and the glass's ε∞, which are VASP's.", "check_against_measurements": {"summary": "This method failed its check, against internal photoemission from one group on 12 channels and photoemission from seven groups on silicon. Between channels, a change in the insulator's conduction edge over the channel's valence edge was 0.68 eV off (root mean square), where 0.5 was allowed and predicting no change gives 0.70. A change of insulator was 0.69 eV off for electrons, against 0.64, and 0.87 for holes, against 0.92. Without silica, both were about twice as far off as predicting no change. Against internal photoemission, the conduction edges of insulators other than silica lay 0.5 eV too low on silicon, on average, and 0.5 eV too high on germanium. Barriers for holes were 0.7 eV too high on average, and Al₂O₃'s and HfO₂'s on silicon 0.9 to 2.3 eV too high. Nine of the alloy channels weren't compared, SiGe among them. The channel's gap, which the barrier for electrons subtracts, is unchecked, as are the density, the permittivity and the bonds.", "properties": {}}, "caveats": ["The potential feels no long-range field, and it sets where the ions near the interface end up, and so the interface's dipole. Melting eight pairs again in r²SCAN moved their mean barriers by up to 0.7 eV, and the standard errors leave that out.", "A stack has a gap if r²SCAN gives it over 0.3 eV at its one k-point. The others are averaged in, and the mean is unsound if they are the majority.", "By our own rule, a cell is partly crystallised if its cations' strongest Bragg peak is over half a perfect crystal's. Glassy ones have 0.15 to 0.4 of it, and some lie between.", "The hybrid's gaps of these glasses can miss those of real films by about 2 eV either way. Silica's is 9.9 eV against a measured 8.9 (Afanas'ev and Stesmans, 2000)."], "this_stack": {"electron_barrier_ev": 2.067, "hole_barrier_ev": 1.159, "r2scan_gap_at_one_k_point_ev": 2.619}, "mean_of_all_stacks": {"electron_barrier_ev": 1.965, "hole_barrier_ev": 1.262, "percent_with_a_gap": 100.0}, "partly_crystallised": true, "strongest_bragg_peak_of_the_cations": 0.503, "mean_atom_of_the_channel_faces": {"bonds_to_insulator_anions": 2.0, "bonds_to_insulator_cations": 0.0, "bonds_along_the_face": 0.0, "share_with_under_four_bonds": 0.0}, "largest_force_left_ev_angstrom": 0.061, "quench_ps": 13.8, "structure_from_learned_potential": {"lattice_angstrom": [[8.708, 4.354, 0.0], [-4.354, 8.708, 0.0], [0.0, 0.0, 28.497]], "sites_fractional": [["Si", 0.9866, 0.9937, 0.4564], ["Si", 0.2651, 0.104, 0.464], ["Si", 0.1924, 0.4001, 0.4515], ["Si", 0.4796, 0.4846, 0.4637], ["Si", 0.4067, 0.8011, 0.4582], ["Si", 0.6987, 0.8962, 0.4588], ["Si", 0.6307, 0.1995, 0.4646], ["Si", 0.9114, 0.3053, 0.4548], ["Si", 0.8389, 0.6001, 0.4649], ["Si", 0.123, 0.7066, 0.4525], ["C", 0.2424, 0.2455, 0.4187], ["C", 0.3496, 0.9576, 0.4245], ["C", 0.4555, 0.6453, 0.4229], ["C", 0.55, 0.3421, 0.425], ["C", 0.6548, 0.0499, 0.4222], ["C", 0.7566, 0.743, 0.4248], ["C", 0.8546, 0.4551, 0.4205], ["C", 0.948, 0.1487, 0.4195], ["C", 0.0512, 0.8518, 0.4184], ["C", 0.1538, 0.5528, 0.4155], ["Si", 0.0974, 0.1978, 0.3804], ["Si", 0.2028, 0.9039, 0.3821], ["Si", 0.3066, 0.6001, 0.381], ["Si", 0.4003, 0.2954, 0.3834], ["Si", 0.4998, 0.004, 0.3841], ["Si", 0.6041, 0.6958, 0.3842], ["Si", 0.6987, 0.4013, 0.3839], ["Si", 0.7987, 0.0998, 0.3814], ["Si", 0.9006, 0.7979, 0.3821], ["Si", 0.0011, 0.5025, 0.3803], ["C", 0.15, 0.05, 0.3438], ["C", 0.45, 0.15, 0.3438], ["C", 0.35, 0.45, 0.3438], ["C", 0.65, 0.55, 0.3438], ["C", 0.55, 0.85, 0.3438], ["C", 0.85, 0.95, 0.3438], ["C", 0.75, 0.25, 0.3438], ["C", 0.05, 0.35, 0.3438], ["C", 0.95, 0.65, 0.3438], ["C", 0.25, 0.75, 0.3438], ["Si", 0.0, 0.0, 0.3056], ["Si", 0.3, 0.1, 0.3056], ["Si", 0.2, 0.4, 0.3056], ["Si", 0.5, 0.5, 0.3056], ["Si", 0.4, 0.8, 0.3056], ["Si", 0.7, 0.9, 0.3056], ["Si", 0.6, 0.2, 0.3056], ["Si", 0.9, 0.3, 0.3056], ["Si", 0.8, 0.6, 0.3056], ["Si", 0.1, 0.7, 0.3056], ["C", 0.25, 0.25, 0.2674], ["C", 0.35, 0.95, 0.2674], ["C", 0.45, 0.65, 0.2674], ["C", 0.55, 0.35, 0.2674], ["C", 0.65, 0.05, 0.2674], ["C", 0.75, 0.75, 0.2674], ["C", 0.85, 0.45, 0.2674], ["C", 0.95, 0.15, 0.2674], ["C", 0.05, 0.85, 0.2674], ["C", 0.15, 0.55, 0.2674], ["Si", 0.1, 0.2, 0.2292], ["Si", 0.2, 0.9, 0.2292], ["Si", 0.3, 0.6, 0.2292], ["Si", 0.4, 0.3, 0.2292], ["Si", 0.5, 1.0, 0.2292], ["Si", 0.6, 0.7, 0.2292], ["Si", 0.7, 0.4, 0.2292], ["Si", 0.8, 0.1, 0.2292], ["Si", 0.9, 0.8, 0.2292], ["Si", 1.0, 0.5, 0.2292], ["C", 0.15, 0.05, 0.191], ["C", 0.45, 0.15, 0.191], ["C", 0.35, 0.45, 0.191], ["C", 0.65, 0.55, 0.191], ["C", 0.55, 0.85, 0.191], ["C", 0.85, 0.95, 0.191], ["C", 0.75, 0.25, 0.191], ["C", 0.05, 0.35, 0.191], ["C", 0.95, 0.65, 0.191], ["C", 0.25, 0.75, 0.191], ["Si", 0.0, 0.0, 0.1528], ["Si", 0.3, 0.1, 0.1528], ["Si", 0.2, 0.4, 0.1528], ["Si", 0.5, 0.5, 0.1528], ["Si", 0.4, 0.8, 0.1528], ["Si", 0.7, 0.9, 0.1528], ["Si", 0.6, 0.2, 0.1528], ["Si", 0.9, 0.3, 0.1528], ["Si", 0.8, 0.6, 0.1528], ["Si", 0.1, 0.7, 0.1528], ["C", 0.25, 0.25, 0.1146], ["C", 0.35, 0.95, 0.1146], ["C", 0.45, 0.65, 0.1146], ["C", 0.55, 0.35, 0.1146], ["C", 0.65, 0.05, 0.1146], ["C", 0.75, 0.75, 0.1146], ["C", 0.85, 0.45, 0.1146], ["C", 0.95, 0.15, 0.1146], ["C", 0.05, 0.85, 0.1146], ["C", 0.15, 0.55, 0.1146], ["Si", 0.0997, 0.2004, 0.0772], ["Si", 0.1984, 0.9, 0.0731], ["Si", 0.2986, 0.6008, 0.0768], ["Si", 0.4007, 0.2958, 0.078], ["Si", 0.4963, 0.9969, 0.0751], ["Si", 0.5989, 0.7, 0.0764], ["Si", 0.6996, 0.4007, 0.0782], ["Si", 0.7994, 0.1012, 0.0768], ["Si", 0.9024, 0.804, 0.0751], ["Si", 0.9982, 0.5063, 0.0779], ["C", 0.1499, 0.056, 0.0343], ["C", 0.4465, 0.1484, 0.0372], ["C", 0.352, 0.4458, 0.0418], ["C", 0.6519, 0.5479, 0.0399], ["C", 0.5437, 0.8462, 0.0355], ["C", 0.8512, 0.9553, 0.0363], ["C", 0.7464, 0.253, 0.0402], ["C", 0.0457, 0.3555, 0.0423], ["C", 0.951, 0.6534, 0.0364], ["C", 0.2433, 0.7446, 0.0337], ["Si", 0.9892, 0.0346, 0.9972], ["Si", 0.2972, 0.1233, 0.9956], ["Si", 0.1979, 0.4023, 0.0086], ["Si", 0.5054, 0.4824, 0.0046], ["Si", 0.4011, 0.7672, 0.9964], ["Si", 0.6978, 0.9008, 0.0005], ["Si", 0.6007, 0.1954, 0.0021], ["Si", 0.8928, 0.3183, 0.0054], ["Si", 0.7962, 0.6062, 0.0017], ["Si", 0.096, 0.6773, 0.9925], ["O", 0.0978, 0.5712, 0.6351], ["O", 0.6433, 0.3168, 0.8667], ["Zr", 0.9623, 0.2203, 0.6235], ["O", 0.0573, 0.5725, 0.8164], ["Zr", 0.8431, 0.2879, 0.8639], ["O", 0.391, 0.0546, 0.5851], ["O", 0.3495, 0.8292, 0.9477], ["O", 0.8882, 0.4594, 0.6046], ["O", 0.8498, 0.5612, 0.7451], ["O", 0.4178, 0.7932, 0.6393], ["O", 0.1989, 0.7276, 0.8671], ["O", 0.3779, 0.8385, 0.8124], ["Zr", 0.5318, 0.4098, 0.6612], ["O", 0.2574, 0.4671, 0.5694], ["O", 0.9366, 0.1842, 0.975], ["Zr", 0.0533, 0.8787, 0.8861], ["O", 0.6879, 0.7679, 0.8011], ["Zr", 0.9926, 0.2053, 0.7444], ["O", 0.8937, 0.8021, 0.8513], ["Zr", 0.0632, 0.5204, 0.566], ["O", 0.5506, 0.3411, 0.9752], ["O", 0.0519, 0.3616, 0.4829], ["O", 0.3727, 0.2182, 0.8403], ["O", 0.8843, 0.3317, 0.7967], ["O", 0.5789, 0.1361, 0.5136], ["O", 0.5796, 0.9, 0.8881], ["O", 0.3717, 0.0422, 0.7264], ["O", 0.3416, 0.7261, 0.7298], ["O", 0.07, 0.2895, 0.5717], ["Zr", 0.595, 0.0911, 0.5836], ["O", 0.2597, 0.751, 0.484], ["O", 0.5384, 0.2939, 0.7237], ["O", 0.686, 0.888, 0.5944], ["O", 0.1023, 0.8762, 0.7718], ["O", 0.5126, 0.5999, 0.8827], ["Zr", 0.6949, 0.4295, 0.5647], ["O", 0.9939, 0.6517, 0.4825], ["O", 0.5482, 0.0718, 0.6556], ["O", 0.0077, 0.3362, 0.6899], ["Zr", 0.7186, 0.376, 0.748], ["Zr", 0.8402, 0.6156, 0.8157], ["O", 0.335, 0.084, 0.9424], ["O", 0.5605, 0.4797, 0.5123], ["Zr", 0.2082, 0.6963, 0.7862], ["O", 0.846, 0.9433, 0.488], ["Zr", 0.6138, 0.7576, 0.6511], ["O", 0.8527, 0.0798, 0.861], ["O", 0.5535, 0.8467, 0.4862], ["O", 0.2823, 0.4292, 0.8864], ["O", 0.1569, 0.5262, 0.9737], ["Zr", 0.2871, 0.2621, 0.5748], ["O", 0.805, 0.5518, 0.5186], ["Zr", 0.3308, 0.0131, 0.6522], ["O", 0.5805, 0.5952, 0.7024], ["O", 0.8688, 0.7573, 0.6589], ["O", 0.3767, 0.5609, 0.7985], ["O", 0.5081, 0.3078, 0.5968], ["O", 0.559, 0.0432, 0.7973], ["O", 0.233, 0.2738, 0.9752], ["O", 0.3158, 0.1876, 0.5091], ["O", 0.9705, 0.0257, 0.6005], ["O", 0.0479, 0.3118, 0.8919], ["Zr", 0.4174, 0.7737, 0.8828], ["O", 0.0259, 0.9588, 0.9496], ["O", 0.75, 0.4014, 0.6792], ["Zr", 0.5275, 0.6851, 0.7626], ["O", 0.7631, 0.2264, 0.5925], ["O", 0.6236, 0.5641, 0.6132], ["O", 0.1208, 0.0376, 0.4866], ["O", 0.6521, 0.0513, 0.9752], ["O", 0.1604, 0.167, 0.7762], ["Zr", 0.9292, 0.5328, 0.6765], ["O", 0.9727, 0.0567, 0.6962], ["Zr", 0.4735, 0.4293, 0.8471], ["O", 0.3225, 0.4522, 0.4809], ["O", 0.2131, 0.175, 0.638], ["O", 0.1854, 0.0267, 0.861], ["O", 0.7471, 0.7519, 0.9747], ["O", 0.8471, 0.4586, 0.9755], ["Zr", 0.704, 0.9475, 0.8392], ["O", 0.0302, 0.7277, 0.5651], ["O", 0.1709, 0.8695, 0.6622], ["O", 0.0428, 0.7064, 0.9382], ["Zr", 0.2378, 0.213, 0.894], ["O", 0.3467, 0.4748, 0.6693], ["O", 0.6178, 0.8581, 0.7144], ["O", 0.6361, 0.5075, 0.7981], ["Zr", 0.3221, 0.0496, 0.7974], ["O", 0.771, 0.1638, 0.7434], ["Zr", 0.8975, 0.8484, 0.5916], ["O", 0.8736, 0.5095, 0.8759], ["Zr", 0.0206, 0.8599, 0.7068], ["O", 0.0929, 0.6523, 0.7179], ["O", 0.7778, 0.2673, 0.4869], ["Zr", 0.5885, 0.0694, 0.726], ["O", 0.4589, 0.6181, 0.9764], ["Zr", 0.2649, 0.6588, 0.667], ["Zr", 0.0901, 0.5285, 0.8868]]}, "structure_after_r2scan": {"lattice_angstrom": [[8.708, 4.354, 0.0], [-4.354, 8.708, 0.0], [0.0, 0.0, 28.497]], "sites_fractional": [["Si", 0.9868, 0.9944, 0.4556], ["Si", 0.2647, 0.1079, 0.4657], ["Si", 0.194, 0.4001, 0.4514], ["Si", 0.4809, 0.4911, 0.4606], ["Si", 0.4076, 0.803, 0.4576], ["Si", 0.6998, 0.8972, 0.4577], ["Si", 0.629, 0.1991, 0.463], ["Si", 0.9114, 0.3034, 0.4538], ["Si", 0.8414, 0.5983, 0.4645], ["Si", 0.1246, 0.7074, 0.4526], ["C", 0.2444, 0.2457, 0.4189], ["C", 0.3499, 0.9601, 0.4248], ["C", 0.4534, 0.6479, 0.4213], ["C", 0.5512, 0.3441, 0.4241], ["C", 0.6539, 0.05, 0.421], ["C", 0.7574, 0.7416, 0.4247], ["C", 0.8561, 0.455, 0.42], ["C", 0.9492, 0.1483, 0.4183], ["C", 0.0516, 0.851, 0.4183], ["C", 0.1547, 0.5533, 0.4159], ["Si", 0.0989, 0.1977, 0.3807], ["Si", 0.2031, 0.9048, 0.3826], ["Si", 0.3058, 0.6007, 0.3807], ["Si", 0.4008, 0.2959, 0.3834], ["Si", 0.4995, 0.0043, 0.384], ["Si", 0.6043, 0.6963, 0.384], ["Si", 0.7, 0.4015, 0.3837], ["Si", 0.7991, 0.1, 0.3813], ["Si", 0.9012, 0.7973, 0.3823], ["Si", 0.0021, 0.5028, 0.3804], ["C", 0.15, 0.05, 0.3438], ["C", 0.45, 0.15, 0.3438], ["C", 0.35, 0.45, 0.3438], ["C", 0.65, 0.55, 0.3438], ["C", 0.55, 0.85, 0.3438], ["C", 0.85, 0.95, 0.3438], ["C", 0.75, 0.25, 0.3438], ["C", 0.05, 0.35, 0.3438], ["C", 0.95, 0.65, 0.3438], ["C", 0.25, 0.75, 0.3438], ["Si", 0.0, 0.0, 0.3056], ["Si", 0.3, 0.1, 0.3056], ["Si", 0.2, 0.4, 0.3056], ["Si", 0.5, 0.5, 0.3056], ["Si", 0.4, 0.8, 0.3056], ["Si", 0.7, 0.9, 0.3056], ["Si", 0.6, 0.2, 0.3056], ["Si", 0.9, 0.3, 0.3056], ["Si", 0.8, 0.6, 0.3056], ["Si", 0.1, 0.7, 0.3056], ["C", 0.25, 0.25, 0.2674], ["C", 0.35, 0.95, 0.2674], ["C", 0.45, 0.65, 0.2674], ["C", 0.55, 0.35, 0.2674], ["C", 0.65, 0.05, 0.2674], ["C", 0.75, 0.75, 0.2674], ["C", 0.85, 0.45, 0.2674], ["C", 0.95, 0.15, 0.2674], ["C", 0.05, 0.85, 0.2674], ["C", 0.15, 0.55, 0.2674], ["Si", 0.1, 0.2, 0.2292], ["Si", 0.2, 0.9, 0.2292], ["Si", 0.3, 0.6, 0.2292], ["Si", 0.4, 0.3, 0.2292], ["Si", 0.5, 1.0, 0.2292], ["Si", 0.6, 0.7, 0.2292], ["Si", 0.7, 0.4, 0.2292], ["Si", 0.8, 0.1, 0.2292], ["Si", 0.9, 0.8, 0.2292], ["Si", 1.0, 0.5, 0.2292], ["C", 0.15, 0.05, 0.191], ["C", 0.45, 0.15, 0.191], ["C", 0.35, 0.45, 0.191], ["C", 0.65, 0.55, 0.191], ["C", 0.55, 0.85, 0.191], ["C", 0.85, 0.95, 0.191], ["C", 0.75, 0.25, 0.191], ["C", 0.05, 0.35, 0.191], ["C", 0.95, 0.65, 0.191], ["C", 0.25, 0.75, 0.191], ["Si", 0.0, 0.0, 0.1528], ["Si", 0.3, 0.1, 0.1528], ["Si", 0.2, 0.4, 0.1528], ["Si", 0.5, 0.5, 0.1528], ["Si", 0.4, 0.8, 0.1528], ["Si", 0.7, 0.9, 0.1528], ["Si", 0.6, 0.2, 0.1528], ["Si", 0.9, 0.3, 0.1528], ["Si", 0.8, 0.6, 0.1528], ["Si", 0.1, 0.7, 0.1528], ["C", 0.25, 0.25, 0.1146], ["C", 0.35, 0.95, 0.1146], ["C", 0.45, 0.65, 0.1146], ["C", 0.55, 0.35, 0.1146], ["C", 0.65, 0.05, 0.1146], ["C", 0.75, 0.75, 0.1146], ["C", 0.85, 0.45, 0.1146], ["C", 0.95, 0.15, 0.1146], ["C", 0.05, 0.85, 0.1146], ["C", 0.15, 0.55, 0.1146], ["Si", 0.0998, 0.2001, 0.0768], ["Si", 0.1983, 0.9, 0.073], ["Si", 0.2986, 0.6002, 0.0767], ["Si", 0.4004, 0.296, 0.0778], ["Si", 0.4965, 0.9971, 0.075], ["Si", 0.5988, 0.6999, 0.0761], ["Si", 0.6994, 0.4008, 0.0779], ["Si", 0.7995, 0.1011, 0.0765], ["Si", 0.9022, 0.8039, 0.0749], ["Si", 0.9983, 0.5055, 0.0778], ["C", 0.1499, 0.0554, 0.0338], ["C", 0.4463, 0.1484, 0.0371], ["C", 0.3513, 0.4456, 0.0414], ["C", 0.651, 0.5477, 0.0396], ["C", 0.5439, 0.8462, 0.0356], ["C", 0.8513, 0.9551, 0.0359], ["C", 0.746, 0.253, 0.0401], ["C", 0.0456, 0.3551, 0.0422], ["C", 0.9505, 0.6526, 0.0365], ["C", 0.2433, 0.7441, 0.0339], ["Si", 0.9891, 0.0345, 0.9966], ["Si", 0.298, 0.1227, 0.9952], ["Si", 0.1974, 0.4011, 0.0081], ["Si", 0.5044, 0.4832, 0.0042], ["Si", 0.401, 0.7679, 0.9969], ["Si", 0.6975, 0.9009, 0.0003], ["Si", 0.6001, 0.1958, 0.002], ["Si", 0.8925, 0.318, 0.0053], ["Si", 0.7957, 0.6057, 0.0016], ["Si", 0.0962, 0.6767, 0.9933], ["O", 0.0835, 0.5995, 0.6344], ["O", 0.6401, 0.3186, 0.8664], ["Zr", 0.9288, 0.265, 0.6214], ["O", 0.0569, 0.5704, 0.8178], ["Zr", 0.8408, 0.2918, 0.8643], ["O", 0.4016, 0.0201, 0.586], ["O", 0.3503, 0.8336, 0.9486], ["O", 0.8672, 0.4898, 0.6072], ["O", 0.8477, 0.5639, 0.7462], ["O", 0.4078, 0.7958, 0.6405], ["O", 0.2027, 0.7225, 0.8678], ["O", 0.3864, 0.8289, 0.8125], ["Zr", 0.5224, 0.3913, 0.6603], ["O", 0.2285, 0.5129, 0.5604], ["O", 0.9353, 0.1845, 0.9747], ["Zr", 0.0578, 0.8734, 0.8865], ["O", 0.6985, 0.7783, 0.7958], ["Zr", 0.9824, 0.2158, 0.745], ["O", 0.8982, 0.8053, 0.8503], ["Zr", 0.0305, 0.5588, 0.5642], ["O", 0.5502, 0.3415, 0.9752], ["O", 0.0528, 0.3571, 0.4809], ["O", 0.3651, 0.2167, 0.8385], ["O", 0.8767, 0.3407, 0.7973], ["O", 0.5702, 0.139, 0.5115], ["O", 0.5867, 0.8988, 0.8867], ["O", 0.3596, 0.047, 0.7242], ["O", 0.3404, 0.7231, 0.7298], ["O", 0.0535, 0.3311, 0.5737], ["Zr", 0.5805, 0.1028, 0.5822], ["O", 0.2616, 0.7525, 0.4832], ["O", 0.5239, 0.3111, 0.7289], ["O", 0.6892, 0.9112, 0.6048], ["O", 0.1308, 0.8809, 0.7768], ["O", 0.5072, 0.6021, 0.8816], ["Zr", 0.6776, 0.4505, 0.5638], ["O", 0.9972, 0.6532, 0.4841], ["O", 0.5314, 0.142, 0.6552], ["O", 0.9996, 0.345, 0.6889], ["Zr", 0.7091, 0.3876, 0.7481], ["Zr", 0.8405, 0.6181, 0.8168], ["O", 0.3391, 0.0859, 0.9419], ["O", 0.5668, 0.5132, 0.5073], ["Zr", 0.2145, 0.6863, 0.7882], ["O", 0.8446, 0.9483, 0.4849], ["Zr", 0.6016, 0.7578, 0.6523], ["O", 0.8469, 0.0873, 0.8555], ["O", 0.5547, 0.8474, 0.4847], ["O", 0.2824, 0.4262, 0.8868], ["O", 0.1556, 0.5252, 0.9733], ["Zr", 0.2723, 0.3141, 0.5701], ["O", 0.818, 0.5406, 0.5183], ["Zr", 0.3178, 0.0291, 0.6495], ["O", 0.5814, 0.5974, 0.7045], ["O", 0.8652, 0.767, 0.6703], ["O", 0.3772, 0.5519, 0.7964], ["O", 0.488, 0.3249, 0.5881], ["O", 0.5476, 0.0455, 0.7954], ["O", 0.2317, 0.2725, 0.9748], ["O", 0.304, 0.191, 0.513], ["O", 0.9594, 0.0724, 0.6043], ["O", 0.0474, 0.311, 0.8911], ["Zr", 0.4203, 0.7781, 0.8842], ["O", 0.0248, 0.9633, 0.9479], ["O", 0.7411, 0.4, 0.678], ["Zr", 0.5269, 0.6904, 0.764], ["O", 0.7421, 0.2567, 0.588], ["O", 0.6029, 0.569, 0.6141], ["O", 0.1203, 0.0378, 0.4856], ["O", 0.6511, 0.0513, 0.9752], ["O", 0.1489, 0.1692, 0.7767], ["Zr", 0.9218, 0.5497, 0.6788], ["O", 0.9592, 0.0492, 0.7057], ["Zr", 0.4703, 0.4277, 0.8473], ["O", 0.3291, 0.4455, 0.4803], ["O", 0.2349, 0.2011, 0.6306], ["O", 0.1882, 0.0216, 0.8616], ["O", 0.7468, 0.7517, 0.9748], ["O", 0.8469, 0.4583, 0.9756], ["Zr", 0.6998, 0.9542, 0.8356], ["O", 0.9808, 0.7633, 0.5664], ["O", 0.1522, 0.8827, 0.6612], ["O", 0.0445, 0.7087, 0.9391], ["Zr", 0.2372, 0.2104, 0.8938], ["O", 0.3445, 0.4811, 0.6608], ["O", 0.6002, 0.8766, 0.7109], ["O", 0.6372, 0.5191, 0.8005], ["Zr", 0.3089, 0.0448, 0.7956], ["O", 0.7579, 0.1772, 0.7428], ["Zr", 0.9004, 0.8853, 0.6095], ["O", 0.8745, 0.5128, 0.8775], ["Zr", 0.0277, 0.8632, 0.7156], ["O", 0.0928, 0.6544, 0.7211], ["O", 0.7762, 0.2634, 0.4843], ["Zr", 0.5755, 0.0837, 0.7252], ["O", 0.4577, 0.619, 0.9759], ["Zr", 0.2597, 0.6642, 0.6669], ["Zr", 0.0905, 0.5262, 0.8886]]}, "definitions": "The barrier for holes is the channel's valence edge less the insulator's, and that for electrons is the insulator's conduction edge less the channel's. By our own rule, the glass's valence edge passes over one filled level for every 20 anions, which in oxides usually puts it 0.2 to 0.7 eV under the highest, and with nitrogen can put it further. Its conduction edge passes over up to as many empty levels that are spread over fewer than ten atoms.", "run_times": ["r²SCAN and HSE06 on the channel's crystal in our DFT code (8 atoms): 9 s on 16 vCPUs (AMD EPYC).", "melt, quench and vibrations of the glass with PET-MAD, 6 runs (99 atoms): 888 to 1,535 s each on 4 vCPUs (AMD EPYC, Intel Xeon).", "r²SCAN relaxation of the glass in our DFT code, 6 runs (99 atoms): 70 to 394 s each on 16 vCPUs (AMD EPYC, Intel Xeon).", "levels of the glass in our DFT code, once with HSE06 and twice with dielectric-dependent PBE0, 6 runs (99 atoms): 195 to 486 s each on 16 vCPUs (AMD EPYC, Intel Xeon).", "melt and quench of the insulator on the channel with PET-MAD, 10 runs (228 atoms): 1,107 to 1,893 s each on 16 vCPUs (AMD EPYC).", "r²SCAN relaxation of the stack in our DFT code, 10 runs (228 atoms): 96 to 361 s each on 16 vCPUs (AMD EPYC, Intel Xeon)."]}